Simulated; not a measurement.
{"formula": "K5AtCl4", "space_group": "R-3m", "property": "band gap", "method": {"name": "HSE06, without phonons or spin–orbit coupling, but for the values that name the coupling", "program": "dft", "known_error": "We have no test against measurement on compounds of At, and in our tests on ten ionic halides to which it gave 4 to 6 eV, HSE06 was 1.1 to 2.6 eV narrower than the measured band gap."}, "notes": ["The change that spin–orbit coupling makes to the gap is from HSE06 made self-consistent with it.", "The remaining notes are on the crystal's structure and ground state.", "Nearly all the compounds of At from which the hull is built are copies of like elements' compounds, so a missing competing phase is likelier than usual.", "Spin–orbit coupling, left out unless a result names it, is strong in At. In our r²SCAN tests it raised four astatides' formation energies by 0.2 eV per At atom, lowered KAtF₄'s by as much, and narrowed the astatides' gaps by up to 0.9 eV."], "structure": {"cell": {"a": 4.539, "c": 55.701}, "sites": [["K", "3a", 0, 0, 0], ["K", "6c", 0, 0, 0.2084], ["K", "6c", 0, 0, 0.3957], ["At", "3b", 0, 0, 0.5], ["Cl", "6c", 0, 0, 0.0936], ["Cl", "6c", 0, 0, 0.3022]], "relaxed_in": "r²SCAN+rVV10", "starting_structure": "a guess, made by putting other elements into another crystal's structure, with its cell estimated from like compounds, by learned potentials and a fit to DFT's volumes"}, "values": {"band_gap_eV": 3.86, "gap_type": "direct", "valence_top_at": "Γ", "conduction_bottom_at": "Γ", "least_direct_gap_eV": 3.86, "band_gap_with_spin_orbit_eV": 2.92, "least_direct_gap_with_spin_orbit_eV": 2.92}, "ground_state": {"method": "r²SCAN+rVV10", "program": "dft", "energy_above_hull_meV_per_atom": 16, "band_gap_eV": 3.37, "band_gap_with_spin_orbit_eV": 2.5, "magnetic_order": "none"}, "run_times": {"this_property": ["HSE06 single point with band energies (10 atoms, 16 k-points, bands at 2 k-points): 9 s on 16 vCPUs (AMD EPYC).", "HSE06 single point (10 atoms, 16 k-points): 6 s on 16 vCPUs (AMD EPYC).", "HSE06+SOC single point (10 atoms, 16 k-points): 61 s on 16 vCPUs (AMD EPYC).", "Together these used 20 vCPU-minutes."]}}